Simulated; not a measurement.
{"formula": "Pt2Zn3", "space_group": "Fdd2", "property": "electric field gradients and quadrupole couplings", "method": {"name": "r²SCAN", "program": "dft", "known_error": "These runs use's own PAW data, which differ from the ground state's."}, "notes": ["The gradients are for atoms at rest. Vzz is the tensor's principal value of largest size. A coupling is the size of eQVzz/h, for the isotope's tabulated quadrupole moment Q (Stone, IAEA, INDC(NDS)-0833, 2021). A site's number counts its element's sites in the structure's order.", "Spin–orbit coupling is left out, which can move the gradients at and beside Pt. In our tests it moved some heavy elements' by next to nothing, and Bi's in Bi₂Se₃ by over half.", "We haven't compared a gradient at Pt with measurement, so the known error doesn't cover it."], "caution": "Some of these results are doubtful; see the notes after them.", "structure": {"cell": {"a": 8.663, "b": 12.888, "c": 5.118}, "sites": [["Pt", "16b", 0.0248, 0.1997, 0], ["Zn", "8a", 0, 0, 0.0651], ["Zn", "16b", 0.0445, 0.1024, 0.5498]], "relaxed_in": "r²SCAN", "starting_structure": "a calculated one from the Alexandria database"}, "values": {"sites": {"Pt": {"Vzz_1e21_V_per_m2": -13.9, "asymmetry": 0.24, "Vzz_axis": "along c"}, "Zn1": {"Vzz_1e21_V_per_m2": 4.63, "asymmetry": 0.57, "isotope": "67Zn", "quadrupole_coupling_size_MHz": 13.7, "highest_NQR_line_MHz": 3.88}, "Zn2": {"Vzz_1e21_V_per_m2": -4.28, "asymmetry": 0.46, "isotope": "67Zn", "quadrupole_coupling_size_MHz": 12.6, "highest_NQR_line_MHz": 3.65}}}, "ground_state": {"method": "r²SCAN", "program": "dft", "energy_above_hull_meV_per_atom": 68, "magnetic_order": "none"}, "notes_on_the_results": {"notes": ["By Löwdin's projections in the DFT code, Pt's d orbitals hold 9.37 electrons, and dxy + dx²−y² − (dxz + dyz)/2 − dz² is +0.01, with z along the axis of Vzz. These counts move charge from anions to cations, so they compare only between sites with like neighbours, and to about 0.03 electron. A positive imbalance makes Vzz more positive, but uneven p orbitals, which aren't counted, often outweigh it.", "The gradient at Pt is what is left of large parts that cancel.", "At Zn1 and Zn2, a coarser mesh of k-points may change the gradient by up to a quarter, or by 0.04 × 10²¹ V/m² where it is small.", "The remaining notes are on the crystal's structure and ground state.", "Another structure of this formula, one from Alexandria in space group C2/m, lies 6 meV per atom below the crystal."]}, "run_times": {"this_property": ["r²SCAN single point with electric field gradients (10 atoms, 3,072 k-points): 2.8 min on 4 vCPUs (Intel Xeon).", "r²SCAN single point with electric field gradients on a coarser k-mesh as a check (10 atoms, 1,536 k-points): 79 s on 4 vCPUs (Intel Xeon).", "r²SCAN single point (10 atoms, 720 k-points): 2.0 min on 4 vCPUs (Intel Xeon).", "Together these used 25 vCPU-minutes."]}}